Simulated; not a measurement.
{"formula": "GaSb", "space_group": "F-43m", "property": "relaxed structure and ground state", "method": {"name": "vdW-DF2", "program": "VASP 6.6.1", "in_general": "The crystal is relaxed with density functional theory in VASP, a plane-wave PAW code, using vdW-DF2, a nonlocal van der Waals functional, with spin. DFT starts from a learned potential's guess (PET-MAD or PET-OMat) where that lies near the starting structure, and from the starting structure too where the guess goes far. A few collinear magnetic orders are tried wherever a moment survives, and the relaxation keeps the starting symmetry unless such an order lowers it. All this is at 0 K, for perfectly ordered crystals, without zero-point energy, spin–orbit coupling or a Hubbard U. VASP gives the energies, forces and stresses, and our own optimiser moves the atoms and the cell, with the stress corrected for the finite cutoff."}, "structure": {"cell": {"a": 6.424}, "sites": [["Ga", "4a", 0, 0, 0], ["Sb", "4c", 0.25, 0.25, 0.25]], "relaxed_in": "vdW-DF2", "starting_structure": "a calculated one from the Materials Project", "before_relaxation": {"space_group": "F-43m", "cell": {"a": 6.137}, "sites": [["Ga", "4a", 0, 0, 0], ["Sb", "4c", 0.25, 0.25, 0.25]]}}, "values": {"volume_Å3_per_atom": 33.13, "density_g_per_cm3": 4.8, "formation_energy_eV_per_atom": -0.176, "band_gap_eV": 0.0, "magnetic_order": "none"}, "notes_on_the_results": {"notes": ["Relaxed GaSb: space group F-43m, 2 atoms in the primitive cell, 33.13 Å³ per atom, 4.80 g/cm³", "Neighbours: Ga has 4 Sb at 2.78 Å [tetrahedron]. Sb has 4 Ga at 2.78 Å [tetrahedron].", "Formation energy: −0.176 eV per atom, from α-Ga (space group Cmce) and rhombohedral Sb (space group R-3m).", "Magnetism: no moments survive from a start with parallel spins.", "Band gap (vdW-DF2): none, or under 0.05 eV, as the valence and conduction bands touch or nearly do. The density of states at the Fermi level, averaged over about 0.1 eV, is 0.03 per eV per atom."]}, "run_times": {"this_calculation": ["VASP, vdW-DF2 single point (2 atoms, 4×4×4 k-mesh, spin-polarised, light settings): 12 s on 16 vCPUs (AMD EPYC).", "The learned potential PET-OMat, finite-difference Hessian to precondition DFT's relaxation, 2 runs (2 atoms): 9 s each on 4 vCPUs (AMD EPYC).", "VASP, vdW-DF2 relaxation, 2 runs (2 atoms): 42 s (9×9×9 k-mesh, 4 steps) and 54 s (12×12×12 k-mesh, 3 steps) on 16 vCPUs (AMD EPYC).", "VASP, vdW-DF2 single point with band energies (2 atoms, 9×9×9 k-mesh, bands at 259 k-points): 36 s on 16 vCPUs (AMD EPYC).", "Together these used 40 vCPU-minutes."]}}